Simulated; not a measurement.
{"material": "amorphous SiO₂/largely crystalline HfO₂ with an oxide layer of 75% Dy and 25% Ca", "family": "dipole layers between amorphous silica and largely crystalline hafnia", "design": {"dopant": "Ca", "codopant": "Dy", "share": 75}, "added_cations_1e14_per_cm2": {"Ca": 1.81, "Dy": 5.44}, "method": "Learned potentials made this structure. NEP89 quenched the two films, and PET-MAD relaxed them, and then, with every mass set to 25 u, melted the middle of the stack at 5000 K, held it at 3200 K for 4.5 ps, cooled it to 1400 K in 9 ps and then to 100 K, and relaxed it. r²SCAN in our DFT code at 500 eV (PAW, Γ point, dipole correction) then relaxed it for up to 12 steps, towards 0.12 eV/Å. Atoms tagged 0 stayed where the potentials put them, and those tagged 2 moved as one body. The undoped stacks' and crystalline oxides' values were calculated beforehand in our DFT code, with the same PAW files. A threshold shift is the vacuum step of a blank, which is the same stack with a layer of HfO₂, less this stack's. The learned potential is poor for open 4f shells, so it melted Y in place of Dy, and only the DFT relaxation tells the two apart. There Dy is trivalent, with its 4f electrons held in the core, so their levels are left out of the gap.", "check_against_measurements": "This method missed its check: for six elements, differences between mean shifts were 0.32 V off, where 0.25 was allowed and predicting no change gives 0.44. That supports a large change's direction, and not its size. The other quantities are unchecked. No measured shift was compared for Ca. Measured with Dy alone, in other stacks: about −0.25 V from a 1 nm cap, of which an unknown share reached the interface (Van Elshocht et al., Journal of Vacuum Science and Technology B 27, 209, 2009).", "limits": "There is no silicon channel, gate metal or fixed charge, and the layer was put at the interface by hand. The potentials have no explicit long-range electrostatics. PET-MAD's energies favour large dipoles more than r²SCAN's do, so it probably exaggerates differences between layers. The slab's free faces can set its gap. The melt's height is fixed by an assumed volume for each oxide, which the added thickness mostly repeats.", "note": "This is one small glass. Its step scatters from glass to glass by 0.6 to 1.2 V, depending on the layer, so only the mean of many is a prediction. A state's shares are as our DFT code divides it among the atoms, and another division would give other shares.", "caution": "Some of these results are doubtful; see the notes after them.", "zero_of_the_shifts": "The blank only adds HfO₂ to HfO₂, which should shift nothing, yet its vacuum step lies 0.26 ± 0.05 V from that of the stack with no layer, for an unknown cause. So the zero of these shifts is unsure by about that much, and those from the blank were mostly more negative than the measured ones.", "threshold_shift_of_all_cells_V": {"mean": -0.595, "standard_error": 0.078, "cells": 128, "mean_from_the_stack_with_no_layer": -0.33}, "r2SCAN": {"vacuum_step_hafnia_less_silica_eV": -1.618, "slab_gap_eV": 3.979, "highest_filled_state_shares": {"O": 0.94, "Si": 0.0, "Hf": 0.05, "Dy": 0.0, "Ca": 0.0}, "lowest_empty_state_shares": {"O": 0.46, "Si": 0.0, "Hf": 0.54, "Dy": 0.0, "Ca": 0.0}, "threshold_shift_V": 0.2, "largest_force_left_eV_per_angstrom": 0.072, "dopants": {"Ca": {"effective_coordination_number": 5.33, "oxygen_bond_angstrom": 2.403, "share_of_its_oxygens_on_Si": 0.44, "share_of_its_oxygens_on_Hf": 0.67}, "Dy": {"effective_coordination_number": 4.74, "oxygen_bond_angstrom": 2.224, "share_of_its_oxygens_on_Si": 0.54, "share_of_its_oxygens_on_Hf": 0.46}}, "Si_O_Si_bridges": 41, "oxygens_on_one_Si": 14, "O_O_bonds": 0}, "structure_from_the_learned_potentials": {"cell_angstrom": [10.5, 10.5, 29.0], "elements": "O O O O O O Si O O O O O Si Si O O Si O O Si O O Si Si O O O Si O Si Si O O O O O Si O O O Si O O Si Si Si O Si Si Si Si Si O O Si Si O O O O O Si O O Si O O O O O O O Hf O Hf Hf O Hf Hf Hf O Hf O O O O O O O Hf Hf O Hf Hf O O O O Hf O O O Hf O O O O Hf O O O O O Hf O O O Hf Hf Hf O Hf O O O Hf Hf O O O O O O O O O O Hf Hf O O O Hf O O O O O O O Dy Dy Dy O O Dy O Ca Dy O Ca O Dy", "tags": "1101110100001111010000111111010101100110101000101111100111111001100000012111212122221221212121112122112121121112211121111222212211221222212111221111111111111111111", "positions_angstrom": [[7.947, 1.58, 11.146], [2.29, 10.33, 16.597], [5.738, 10.232, 6.212], [3.602, 5.698, 13.35], [1.748, 4.534, 11.887], [4.261, 1.009, 10.695], [6.43, 6.566, 7.441], [8.039, 8.938, 11.332], [1.25, 0.537, 7.325], [0.655, 1.933, 5.205], [3.642, 8.702, 6.651], [6.142, 5.999, 8.962], [4.968, 2.219, 11.53], [4.974, 6.598, 9.968], [10.041, 1.36, 9.021], [0.147, 9.28, 10.929], [0.728, 7.141, 7.842], [2.214, 1.823, 9.396], [9.621, 7.134, 5.295], [8.644, 1.46, 8.18], [10.139, 5.967, 7.599], [3.02, 0.403, 5.532], [3.355, 4.788, 12.029], [0.371, 1.028, 13.502], [7.585, 3.941, 13.232], [8.372, 4.182, 10.708], [5.656, 7.626, 11.079], [0.618, 4.054, 12.943], [0.461, 9.756, 5.1], [8.455, 8.091, 14.334], [0.999, 1.764, 8.362], [4.105, 5.476, 10.754], [2.16, 6.698, 7.189], [1.059, 7.441, 9.393], [5.92, 3.133, 10.625], [4.944, 6.432, 6.726], [1.363, 0.512, 5.709], [7.647, 2.591, 8.75], [6.983, 8.183, 13.522], [7.773, 0.113, 7.954], [3.27, 0.571, 9.493], [8.379, 9.39, 5.783], [9.881, 5.08, 12.728], [7.14, 9.61, 6.84], [4.124, 10.233, 6.59], [3.674, 7.267, 7.361], [3.924, 2.544, 15.264], [10.28, 2.947, 6.19], [9.49, 9.287, 11.999], [7.044, 7.768, 11.909], [3.517, 0.438, 17.453], [7.508, 2.857, 10.318], [7.754, 6.341, 11.929], [0.056, 8.493, 7.246], [9.87, 8.713, 5.793], [1.54, 8.556, 10.472], [0.107, 2.5, 12.795], [9.575, 0.206, 12.842], [3.876, 3.237, 12.182], [2.254, 7.932, 11.747], [5.599, 1.464, 12.84], [9.252, 5.818, 6.243], [8.962, 2.128, 6.728], [8.298, 9.347, 15.33], [8.35, 4.867, 12.179], [9.746, 4.379, 5.599], [3.961, 7.389, 8.956], [6.796, 8.162, 7.504], [7.65, 5.815, 6.648], [4.055, 0.388, 8.083], [0.745, 3.134, 7.505], [2.468, 9.719, 9.816], [5.208, 6.658, 22.37], [8.696, 1.322, 20.283], [1.462, 8.605, 17.254], [7.009, 0.383, 19.471], [5.207, 2.774, 23.843], [6.865, 7.665, 19.602], [3.457, 4.069, 23.473], [10.297, 2.425, 19.645], [1.708, 2.774, 23.846], [6.959, 9.321, 23.471], [10.458, 0.291, 22.085], [6.957, 2.82, 21.889], [3.592, 10.449, 18.981], [5.21, 8.026, 23.841], [5.207, 10.466, 23.895], [2.048, 5.009, 16.836], [3.456, 2.819, 21.888], [9.452, 5.404, 18.868], [3.458, 9.32, 23.471], [8.307, 9.284, 19.772], [6.955, 4.07, 23.473], [6.8, 3.787, 19.908], [7.122, 5.482, 18.846], [0.035, 1.133, 15.09], [3.458, 0.292, 22.081], [5.322, 1.642, 20.309], [8.706, 6.656, 22.371], [10.461, 8.07, 21.885], [0.229, 6.958, 18.213], [5.656, 9.307, 19.656], [10.458, 9.318, 23.472], [1.615, 1.684, 20.227], [3.459, 5.542, 22.084], [5.542, 6.786, 15.639], [8.769, 3.874, 20.016], [1.707, 6.656, 22.369], [10.131, 1.839, 17.762], [1.415, 7.653, 15.473], [7.384, 0.178, 17.578], [8.708, 8.025, 23.842], [8.707, 10.467, 23.9], [9.119, 0.471, 16.537], [1.96, 6.718, 20.314], [0.671, 4.293, 19.141], [10.458, 2.818, 21.891], [7.085, 5.922, 16.597], [10.16, 8.494, 19.66], [3.484, 2.248, 19.74], [6.025, 4.3, 16.434], [5.209, 1.407, 22.371], [3.459, 8.069, 21.886], [1.707, 5.216, 23.896], [5.207, 5.216, 23.898], [2.371, 5.509, 18.763], [1.708, 1.406, 22.373], [8.709, 2.775, 23.846], [3.3, 2.042, 17.727], [6.802, 2.476, 18.555], [8.704, 5.216, 23.899], [6.956, 5.542, 22.083], [1.535, 9.11, 19.449], [6.961, 8.07, 21.886], [1.707, 8.024, 23.84], [6.96, 0.294, 22.083], [1.708, 10.465, 23.899], [3.561, 8.465, 19.804], [10.457, 4.07, 23.475], [1.823, 0.433, 13.264], [3.118, 7.494, 18.062], [8.855, 6.862, 20.196], [8.71, 1.407, 22.374], [10.455, 5.542, 22.085], [6.982, 7.724, 17.613], [3.754, 4.172, 19.346], [4.854, 0.204, 16.573], [10.152, 9.434, 17.633], [9.659, 8.203, 13.241], [7.766, 1.597, 15.427], [6.012, 2.196, 16.506], [7.79, 1.825, 13.233], [2.911, 7.784, 13.707], [9.056, 5.029, 17.0], [5.07, 6.904, 20.245], [5.977, 8.883, 15.809], [1.059, 4.208, 14.497], [1.586, 2.663, 16.236], [0.198, 5.817, 15.698], [4.333, 9.225, 14.327], [4.098, 4.849, 15.417], [8.558, 6.709, 15.159], [3.808, 0.817, 14.042]]}, "structure_after_r2SCAN": {"cell_angstrom": [10.5, 10.5, 29.0], "elements": "O O O O O O Si O O O O O Si Si O O Si O O Si O O Si Si O O O Si O Si Si O O O O O Si O O O Si O O Si Si Si O Si Si Si Si Si O O Si Si O O O O O Si O O Si O O O O O O O Hf O Hf Hf O Hf Hf Hf O Hf O O O O O O O Hf Hf O Hf Hf O O O O Hf O O O Hf O O O O Hf O O O O O Hf O O O Hf Hf Hf O Hf O O O Hf Hf O O O O O O O O O O Hf Hf O O O Hf O O O O O O O Dy Dy Dy O O Dy O Ca Dy O Ca O Dy", "tags": "1101110100001111010000111111010101100110101000101111100111111001100000012111212122221221212121112122112121121112211121111222212211221222212111221111111111111111111", "positions_angstrom": [[7.827, 1.502, 11.147], [2.049, 9.967, 16.586], [5.738, 10.232, 6.212], [3.46, 5.584, 13.265], [1.64, 4.398, 11.762], [4.262, 0.977, 10.7], [6.43, 6.566, 7.441], [7.98, 8.796, 11.248], [1.25, 0.537, 7.325], [0.655, 1.933, 5.205], [3.642, 8.702, 6.651], [6.142, 5.999, 8.962], [4.983, 2.228, 11.478], [4.926, 6.533, 9.941], [10.043, 1.356, 9.02], [0.108, 9.199, 10.95], [0.728, 7.141, 7.842], [2.216, 1.802, 9.396], [9.621, 7.134, 5.295], [8.644, 1.46, 8.18], [10.139, 5.967, 7.599], [3.02, 0.403, 5.532], [3.245, 4.712, 11.923], [0.174, 0.94, 13.436], [7.555, 3.893, 13.325], [8.432, 4.082, 10.822], [5.573, 7.524, 11.084], [0.57, 3.915, 12.878], [0.461, 9.756, 5.1], [8.311, 7.939, 14.28], [0.999, 1.764, 8.362], [4.01, 5.401, 10.66], [2.16, 6.698, 7.189], [1.074, 7.426, 9.397], [5.92, 3.173, 10.592], [4.944, 6.432, 6.726], [1.363, 0.512, 5.709], [7.684, 2.613, 8.768], [6.86, 8.121, 13.456], [7.773, 0.113, 7.954], [3.262, 0.541, 9.492], [8.379, 9.39, 5.783], [9.855, 5.02, 12.882], [7.14, 9.61, 6.84], [4.124, 10.233, 6.59], [3.674, 7.267, 7.361], [3.706, 2.215, 15.176], [10.28, 2.947, 6.19], [9.398, 9.166, 11.962], [6.971, 7.669, 11.871], [3.238, 0.118, 17.46], [7.511, 2.821, 10.339], [7.689, 6.243, 11.946], [0.056, 8.493, 7.246], [9.87, 8.713, 5.793], [1.528, 8.521, 10.511], [-0.072, 2.413, 12.703], [9.408, 0.094, 12.777], [3.814, 3.182, 12.099], [2.232, 7.904, 11.802], [5.587, 1.509, 12.807], [9.252, 5.818, 6.243], [8.962, 2.128, 6.728], [8.17, 9.15, 15.318], [8.325, 4.807, 12.269], [9.746, 4.379, 5.599], [3.961, 7.389, 8.956], [6.796, 8.162, 7.504], [7.65, 5.815, 6.648], [4.055, 0.388, 8.083], [0.745, 3.134, 7.505], [2.453, 9.704, 9.866], [4.865, 6.361, 22.313], [8.365, 1.052, 20.216], [1.147, 8.288, 17.215], [6.685, 0.09, 19.414], [4.864, 2.477, 23.786], [6.536, 7.359, 19.524], [3.114, 3.773, 23.416], [9.976, 2.181, 19.603], [1.365, 2.478, 23.788], [6.616, 9.024, 23.414], [10.115, -0.006, 22.028], [6.614, 2.523, 21.832], [3.22, 10.183, 19.015], [4.867, 7.729, 23.784], [4.864, 10.169, 23.838], [1.694, 4.707, 16.798], [3.112, 2.522, 21.831], [9.108, 5.134, 18.734], [3.114, 9.023, 23.414], [7.968, 8.986, 19.742], [6.612, 3.773, 23.416], [6.472, 3.518, 19.836], [6.785, 5.191, 18.73], [-0.262, 1.069, 14.998], [3.114, -0.005, 22.024], [4.996, 1.339, 20.257], [8.362, 6.359, 22.314], [10.118, 7.774, 21.828], [-0.115, 6.692, 18.146], [5.33, 9.002, 19.551], [10.115, 9.021, 23.415], [1.273, 1.414, 20.185], [3.116, 5.246, 22.027], [5.256, 6.663, 15.504], [8.431, 3.606, 19.917], [1.364, 6.359, 22.312], [9.882, 1.612, 17.709], [1.199, 7.348, 15.418], [7.186, -0.107, 17.553], [8.365, 7.728, 23.785], [8.364, 10.17, 23.843], [8.864, 0.256, 16.519], [1.609, 6.4, 20.265], [0.319, 4.044, 19.095], [10.115, 2.521, 21.834], [6.768, 5.705, 16.434], [9.828, 8.194, 19.608], [3.152, 1.924, 19.692], [5.686, 4.09, 16.292], [4.866, 1.11, 22.313], [3.116, 7.772, 21.829], [1.364, 4.919, 23.839], [4.864, 4.919, 23.841], [2.048, 5.202, 18.716], [1.364, 1.109, 22.316], [8.366, 2.478, 23.789], [3.004, 1.734, 17.669], [6.442, 2.211, 18.482], [8.361, 4.919, 23.842], [6.613, 5.245, 22.026], [1.212, 8.789, 19.42], [6.618, 7.774, 21.828], [1.364, 7.728, 23.783], [6.617, -0.003, 22.026], [1.365, 10.169, 23.841], [3.228, 8.171, 19.76], [10.113, 3.773, 23.418], [1.622, 0.359, 13.212], [2.793, 7.182, 18.031], [8.514, 6.554, 20.126], [8.366, 1.111, 22.317], [10.112, 5.246, 22.028], [6.721, 7.452, 17.531], [3.409, 3.856, 19.284], [4.665, -0.112, 16.77], [9.873, 9.195, 17.601], [9.534, 8.09, 13.213], [7.419, 1.297, 15.392], [5.661, 1.956, 16.435], [7.741, 1.764, 13.271], [2.853, 7.649, 13.787], [8.754, 4.786, 16.848], [4.746, 6.597, 20.19], [5.837, 8.761, 15.794], [1.113, 3.981, 14.399], [1.359, 2.374, 16.186], [-0.058, 5.529, 15.52], [4.213, 9.215, 14.28], [3.732, 4.568, 15.298], [8.325, 6.526, 15.047], [3.679, 0.714, 13.702]]}, "notes_on_the_results": {"known_limit": "Where our DFT code holds a lanthanide's 4f shell in the core, it uses pslibrary's PAW files with an added f projector. That projector was set by agreement with VASP, so a repeat in VASP isn't wholly independent. "}, "run_times": ["melt and quench of 2 cells with the learned potential PET-MAD, 64 runs (163 atoms): 2,611 to 8,496 s each on 4 vCPUs (AMD EPYC, Intel Xeon).", "r²SCAN relaxation in our DFT code, 128 runs (163 atoms): 133 to 1,072 s each on 16 vCPUs (AMD EPYC, Intel Xeon).", "HSE06 single point in our DFT code, 4 runs (163 atoms): 507 to 1,267 s each on 16 vCPUs (AMD EPYC, Intel Xeon)."]}